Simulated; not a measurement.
{"formula": "RhIrIn2", "space_group": "P4/mmm", "property": "relaxed structure and formation energy", "method": {"name": "r²SCAN", "program": "our DFT code", "known_error": "On alloys and other crystals with few anions or none in our tests, it missed measured formation enthalpies by 0.05 eV per atom and volumes by 1.5% on average. Its competing phases and elements may have used any of our builds. Put on one zero, their energies agreed within 0.13 meV per atom in nine of ten, but about one magnetic run in fifty ended in another state."}, "notes": ["A learned potential took the relaxation's first steps, and DFT finished it. No distortion of lower symmetry was looked for, except any that an order of spins or orbitals brings, so the crystal may be unstable against one.", "The values with spin–orbit coupling rest on a further run, with no atom moved. All the others leave it out. In our tests on six compounds, our DFT code and VASP differed by 0.01 eV per atom on average in the coupling's effect on the formation energy.", "The hull is built from a list of measured and predicted phases of these elements, in the same method. Most of those were relaxed by a learned potential and then loosely by DFT, which in a few left the potential's cell as it was.", "In our tests the cohesive energies of 22 transition metals missed by 0.4 eV per atom on average, and a compound carries its elements' errors in proportion.", "The states at the Fermi level are averaged over about 0.1 eV.", "The formation energy is relative to fcc Rh, fcc Ir and tetragonal In."], "structure": {"cell": {"a": 4.588, "c": 3.156}, "sites": [["Rh", "1a", 0, 0, 0], ["Ir", "1c", 0.5, 0.5, 0], ["In", "2e", 0, 0.5, 0.5]], "relaxed_in": "r²SCAN", "before_relaxation": {"source": "a calculated one from the Alexandria database", "space_group": "P4/mmm", "cell": {"a": 4.636, "c": 3.179}, "sites": [["Rh", "1a", 0, 0, 0], ["Ir", "1c", 0.5, 0.5, 0], ["In", "2e", 0, 0.5, 0.5]]}}, "values": {"formation_energy_eV_per_atom": -0.328, "energy_above_hull_meV_per_atom": 52, "cohesive_energy_eV_per_atom": 4.67, "band_gap_eV": 0.0, "states_at_fermi_level_per_eV_per_atom": 0.43, "unenhanced_sommerfeld_coefficient_mJ_per_K2_per_mol_of_atoms": 1.01, "density_g_per_cm3": 13.12, "volume_Å3_per_atom": 16.61, "magnetic_order": "none", "formation_energy_with_spin_orbit_eV_per_atom": -0.316, "band_gap_with_spin_orbit_eV": 0.0, "states_at_fermi_level_with_spin_orbit_per_eV_per_atom": 0.44, "dimensions_of_bonding": 3, "is_polar": false, "nearest_neighbours_Å": {"Ir–In": 2.78, "Rh–In": 2.78}, "neighbours": {"Rh": "8 In at 2.78 Å, 2 Rh at 3.16 Å and 4 Ir at 3.24 Å", "Ir": "8 In at 2.78 Å, 2 Ir at 3.16 Å and 4 Rh at 3.24 Å", "In": "4 Rh at 2.78 Å, 4 Ir at 2.78 Å and 6 In (2 at 3.16 and 4 at 3.24 Å)"}, "lowest_mixture_of_other_formulas": [{"formula": "Rh3Ir2In6", "space_group": "P-3m1", "share_of_atoms": 0.917, "formation_energy_eV_per_atom": -0.415, "structure_is_from": "our own calculations"}, {"formula": "Ir", "share_of_atoms": 0.083}], "energy_above_that_mixture_meV_per_atom": 52}, "repeats": [{"of": "relaxation and ground state", "report": ["VASP relaxed RhIrIn₂ again in r²SCAN, from our DFT code's structure but with its own starting spins, with VASP's own PAW files and energies of the elements. Our DFT code's values are in brackets.", "It has space group P4/mmm, with a = 4.590 Å (4.588 Å), c = 3.155 Å (3.156 Å).", "Formation energy: −0.326 eV per atom (−0.328).", "Volume: 16.62 Å³ per atom (16.61).", "Gap: 0.00 eV (0.00)."], "run_times": {"this_calculation": ["The learned potential PET-OMat, finite-difference Hessian to precondition DFT's relaxation, 2 runs (4 atoms): 10 to 11 s each on 4 vCPUs (AMD EPYC)."]}}], "notes_on_the_results": {"notes": ["Another structure of this formula, one built by analogy with a form of RhIrAl₂, in space group Fm-3m, lies 3 meV per atom below the crystal, which counts as a tie, and has nearly the same volume.", "No lower state came from starting with parallel or opposed spins."]}, "run_times": {"relaxation_and_ground_state": ["The learned potential PET-MAD, first guess at the structure, which DFT may not use (4 atoms): 15 s on 4 vCPUs (AMD EPYC).", "Our DFT code, r²SCAN single point, 11 runs: from 7 s (4 atoms, 448 k-points, spin-polarised, light settings) to 31 s (8 atoms, 224 k-points, spin-polarised, light settings) on 4 vCPUs (Intel Xeon), summing to 2.6 min.", "Our DFT code, r²SCAN relaxation (4 atoms, 512 k-points, 5 steps): 11 s on 4 vCPUs (Intel Xeon).", "Our DFT code, r²SCAN relaxation (4 atoms, 3,000 k-points, 4 steps): 11 s on 16 vCPUs (AMD EPYC).", "Our DFT code, r²SCAN single point with band energies (4 atoms, 648 k-points, bands at 301 k-points): 14 s on 4 vCPUs (Intel Xeon).", "Our DFT code, r²SCAN single point with density of states (4 atoms, 2,662 k-points): 25 s on 4 vCPUs (Intel Xeon).", "Our DFT code, r²SCAN+SOC single point with density of states (4 atoms, 2,662 k-points): 11 s on 16 vCPUs (AMD EPYC).", "Together these used 21 vCPU-minutes."]}}